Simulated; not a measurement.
{"formula": "C13H14Cl2N2Pb", "space_group": "P2_1/m", "property": "band gap", "method": {"name": "HSE06, without phonons or spin–orbit coupling, but for the values that name the coupling", "program": "dft", "known_error": "In our tests on ten ionic halides to which it gave 4 to 6 eV, HSE06 was 1.1 to 2.6 eV narrower than the measured band gap."}, "notes": ["HSE06's band edges were sought on its k-mesh, at points where the ground state's bands lie at or near their edges, and where its own levels pointed to a narrower gap. So a place that symmetry doesn't fix is usually taken from those bands, and is only rough.", "The change that spin–orbit coupling makes to the gap is from HSE06 made self-consistent with it.", "In our tests on five halides of Tl or Pb, HSE06's gap with the coupling was 0.4 to 1.0 eV narrower than the measured one.", "Coordinates of k are in the reciprocal axes of the conventional cell."], "caution": "The crystal's structure or ground state is in some doubt; see the notes after the results.", "values": {"band_gap_eV": 4.05, "gap_type": "indirect", "valence_top_at": "near k = (0.25, 0.08, −0.23)", "conduction_bottom_at": "Γ", "least_direct_gap_eV": 4.17, "least_direct_gap_at": "near k = (0.18, 0, −0.1)", "band_gap_with_spin_orbit_eV": 3.96, "least_direct_gap_with_spin_orbit_eV": 4.09}, "structure": {"cell": {"a": 4.168, "b": 15.192, "c": 11.113, "beta": 101.97}, "sites": [["N", "4f", 0.1415, 0.0779, 0.2365], ["H", "2e", 0.0789, 0.25, 0.8318], ["H", "2e", 0.9031, 0.25, 0.672], ["H", "4f", 0.0919, 0.5747, 0.9456], ["H", "4f", 0.1002, 0.5753, 0.4515], ["H", "4f", 0.3861, 0.1702, 0.6299], ["H", "4f", 0.3612, 0.0706, 0.9309], ["H", "4f", 0.3535, 0.0701, 0.4209], ["H", "4f", 0.5637, 0.1695, 0.7892], ["Pb", "2e", 0.2553, 0.25, 0.2272], ["C", "2e", 0.1342, 0.25, 0.7396], ["C", "4f", 0.0521, 0.5387, 0.8595], ["C", "4f", 0.0533, 0.544, 0.3617], ["C", "4f", 0.158, 0.0838, 0.7371], ["C", "4f", 0.2033, 0.0415, 0.8507], ["C", "4f", 0.1953, 0.0362, 0.3448], ["C", "4f", 0.3316, 0.1678, 0.7221], ["Cl", "2e", 0.6672, 0.25, 0.0407], ["Cl", "2e", 0.8634, 0.25, 0.4124]], "relaxed_in": "r²SCAN+rVV10", "starting_structure": "a measured one from the Crystallography Open Database"}, "ground_state": {"method": "r²SCAN+rVV10", "program": "dft", "energy_above_hull_meV_per_atom": 153, "band_gap_eV": 3.22, "band_gap_with_spin_orbit_eV": 3.16, "magnetic_order": "none"}, "notes_on_the_results": {"notes": ["The remaining notes are on the crystal's structure and ground state.", "The crystal's relaxation moved far from the starting structure.", "Its volume ends 6% smaller than in the measured structure from which it began. The calculation leaves out thermal and zero-point expansion."]}, "run_times": {"this_property": ["HSE06 single point with band energies, 2 runs (64 atoms): 33 s (8 k-points, bands at 2 k-points) and 43 s (10 k-points, bands at 8 k-points) on 32 vCPUs (AMD EPYC).", "HSE06+SOC single point with band energies (64 atoms, 8 k-points, bands at 2 k-points): 11 min on 8 vCPUs (AMD EPYC).", "Together these used 2.1 vCPU-hours."]}}